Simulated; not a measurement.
{"formula": "Zn2SnSiAs4", "space_group": "I-42m", "property": "phonon spectrum", "method": {"name": "harmonic phonons by finite displacements in r²SCAN", "program": "The DFT code for the forces and phonopy 4.13 for the interpolation, with our own scripts for the force constants and sums", "known_error": "In our tests of r²SCAN on insulators without moments, the highest optical frequency at Γ, without any longitudinal shift, was typically 1.3% from the measured one (91 crystals) and the entropy at 298 K 1.2% (62), with nine in ten within about 6 and 4%, but one soft polar mode was 30% too low."}, "notes": ["The force constants are from frozen waves at 4 distinct wavevectors, on a superlattice that is at least 11 Å across.", "The LO–TO splitting is from Born charges and ε∞ found by perturbation theory with r²SCAN.", "The optical frequencies at Γ are without the shift of the longitudinal modes.", "The sums over the modes are given whether or not the crystal survives to each temperature, and leave out anharmonicity and thermal expansion.", "An instability between the calculated wavevectors could be missed, as could a weak one to a uniform strain.", "The Debye temperature is that of a Debye spectrum with the same mean frequency, and can lie far from the usual one, which rests on the sound waves.", "The dispersion's lines are in the reciprocal axes of the conventional cell, and run from Γ up to the wave that doubles the primitive cell. A point with * is interpolated, which is least sure for the lowest branches, and can make a real mode imaginary. At ζ = 0 the longitudinal modes have their shift for that direction.", "Wavevectors q are in the reciprocal axes of the conventional cell.", "The values leave out spin–orbit coupling."], "caution": "The crystal's structure or ground state is in some doubt; see the notes after the results.", "structure": {"cell": {"a": 5.702, "c": 11.432}, "sites": [["Zn", "4d", 0, 0.5, 0.25], ["Sn", "2a", 0, 0, 0], ["Si", "2b", 0, 0, 0.5], ["As", "8i", 0.2297, 0.2297, 0.3697]], "relaxed_in": "r²SCAN", "starting_structure": "a calculated one from the Alexandria database"}, "values": {"has_imaginary_modes": false, "highest_frequency_cm-1": 413, "optical_frequencies_at_gamma_cm-1": [72, 72, 86, 101, 116, 116, 189, 192, 194, 194, 198, 218, 222, 222, 231, 240, 240, 246, 357, 357, 407], "highest_longitudinal_frequency_at_gamma_cm-1": 413, "frequencies_at_zone_boundary_cm-1": {"q = (1/2, 1/2, 0)": [54, 56, 60, 62, 65, 79, 100, 102, 156, 156, 189, 193, 211, 213, 213, 224, 228, 234, 240, 240, 241, 358, 370, 410], "q = (1/2, 0, 1/2)": [62, 72, 77, 78, 85, 95, 107, 108, 130, 143, 170, 182, 203, 207, 222, 222, 225, 232, 233, 250, 251, 361, 365, 386], "q = (0, 0, 1)": [62, 62, 65, 65, 70, 75, 93, 93, 128, 136, 206, 209, 209, 218, 223, 223, 227, 233, 236, 238, 238, 364, 364, 411]}, "dispersion_cm-1": {"(ζ, 0, 0)": {"ζ = 0": [0, 0, 0, 72, 72, 86, 101, 116, 116, 189, 192, 194, 197, 198, 218, 222, 222, 231, 240, 246, 246, 357, 364, 407], "ζ = 1/4*": [37, 46, 62, 77, 80, 85, 94, 112, 117, 172, 181, 194, 202, 203, 213, 224, 224, 227, 239, 249, 249, 358, 364, 396], "ζ = 1/2*": [60, 72, 75, 76, 90, 100, 101, 109, 124, 154, 161, 190, 191, 216, 220, 222, 225, 229, 236, 249, 250, 361, 365, 385], "ζ = 3/4*": [63, 71, 72, 75, 77, 86, 97, 97, 137, 137, 178, 198, 203, 221, 221, 226, 228, 233, 236, 241, 244, 363, 365, 399], "ζ = 1": [62, 62, 65, 65, 70, 75, 93, 93, 128, 136, 206, 209, 209, 218, 223, 223, 227, 233, 236, 238, 238, 364, 364, 411]}, "(ζ, ζ, 0)": {"ζ = 0": [0, 0, 0, 72, 72, 86, 101, 116, 116, 189, 192, 194, 197, 198, 218, 222, 222, 231, 240, 246, 246, 357, 364, 407], "ζ = 1/8*": [24, 30, 48, 71, 80, 84, 96, 110, 120, 178, 187, 197, 199, 204, 212, 221, 226, 229, 240, 248, 248, 358, 363, 402], "ζ = 1/4*": [44, 58, 69, 77, 81, 89, 95, 97, 120, 172, 186, 190, 200, 206, 216, 222, 226, 229, 238, 248, 248, 362, 363, 397], "ζ = 3/8*": [58, 61, 64, 69, 74, 81, 88, 105, 134, 173, 184, 190, 204, 211, 220, 223, 225, 235, 236, 244, 245, 359, 368, 404], "ζ = 1/2": [54, 56, 60, 62, 65, 79, 100, 102, 156, 156, 189, 193, 211, 213, 213, 224, 228, 234, 240, 240, 241, 358, 370, 410]}, "(0, 0, ζ)": {"ζ = 0": [0, 0, 0, 72, 72, 86, 101, 116, 116, 189, 192, 194, 194, 206, 218, 222, 222, 236, 240, 240, 246, 357, 357, 413], "ζ = 1/4*": [19, 19, 33, 72, 72, 83, 99, 112, 112, 191, 195, 196, 197, 197, 222, 222, 224, 235, 240, 240, 245, 358, 358, 413], "ζ = 1/2*": [37, 37, 63, 72, 72, 78, 95, 103, 103, 178, 196, 202, 203, 203, 222, 222, 231, 233, 239, 239, 242, 360, 360, 412], "ζ = 3/4*": [52, 52, 70, 70, 72, 76, 96, 96, 106, 157, 203, 208, 208, 212, 223, 223, 229, 235, 237, 238, 238, 363, 363, 412], "ζ = 1": [62, 62, 65, 65, 70, 75, 93, 93, 128, 136, 206, 209, 209, 218, 223, 223, 227, 233, 236, 238, 238, 364, 364, 411]}}, "density_of_states": {"bin_width_cm-1": 25, "percent_of_modes": [0, 2, 13, 14, 6, 2, 6, 8, 16, 21, 0, 0, 0, 0, 8, 3, 2]}, "mean_frequency_cm-1": 185, "mean_frequency_by_element_cm-1": {"Zn": 153, "Sn": 134, "Si": 330, "As": 178}, "debye_temperature_of_the_mean_frequency_K": 356, "widest_gap_cm-1": 106, "branch_groups": [{"branches": 21, "range_cm-1": [0, 251], "kinetic_energy_percent": {"As": 55, "Zn": 29, "Sn": 14}}, {"branches": 2, "range_cm-1": [357, 370], "kinetic_energy_percent": {"Si": 82, "As": 18}}, {"branches": 1, "range_cm-1": [385, 413], "kinetic_energy_percent": {"Si": 83, "As": 17}}], "zero_point_energy_meV_per_atom": 34.5, "vibrational_free_energy_meV_per_atom": {"50 K": 34, "100 K": 30, "200 K": 11, "298 K": -18, "600 K": -149, "1000 K": -382}, "vibrational_entropy_J_per_K_mol_atoms": {"50 K": 3.8, "100 K": 11.2, "200 K": 23.8, "298 K": 32.7, "600 K": 49.4, "1000 K": 62.0}, "isochoric_heat_capacity_J_per_K_mol_atoms": {"50 K": 7.1, "100 K": 14.7, "200 K": 21.1, "298 K": 23.0, "600 K": 24.4, "1000 K": 24.8}, "isochoric_specific_heat_at_298_K_J_per_g_K": 0.319, "mean_on_site_force_constant_N_per_m": {"Zn": 110, "Sn": 159, "Si": 197, "As": 167}, "rms_displacement_along_one_axis_at_298_K_Å": {"Zn": 0.105, "Sn": 0.092, "Si": 0.086, "As": 0.089}, "rms_displacement_along_one_axis_at_0_K_Å": {"Zn": 0.047, "Sn": 0.038, "Si": 0.049, "As": 0.041}, "rms_displacement_by_axis_at_298_K_Å": {"Zn": {"c": 0.106, "perpendicular to c": 0.105}, "Sn": {"c": 0.097, "perpendicular to c": 0.09}, "Si": {"c": 0.086, "perpendicular to c": 0.086}, "As": {"c": 0.087, "perpendicular to c": 0.09}}}, "ground_state": {"method": "r²SCAN", "program": "dft", "energy_above_hull_meV_per_atom": 15, "magnetic_order": "none"}, "notes_on_the_results": {"notes": ["The zone's boundary is listed only where a wave doubles the cell. The softest mode there has 53% of its kinetic energy on Zn and 47% on As, and moves the atoms mostly perpendicular to c. Zn moves furthest.", "The remaining notes are on the crystal's structure and ground state.", "In r²SCAN, a gap as narrow as this crystal's is often half the real one, or less."]}, "run_times": {"this_property": ["r²SCAN single point (8 atoms, 288 k-points): 17 s on 4 vCPUs (AMD EPYC).", "r²SCAN single point, 34 runs: from 13 s (8 atoms, 288 k-points) to 58 s (16 atoms, 144 k-points) on 16 vCPUs (AMD EPYC), summing to 18 min.", "r²SCAN DFPT permittivity and Born charges with their ground state (8 atoms, 200 k-points, further k-points of its own for the field's response): 79 s on 16 vCPUs (AMD EPYC).", "phonopy, phonon spectrum and thermal properties from given force constants (8 atoms): 2 s on 4 vCPUs (AMD EPYC).", "phonopy, phonon density of states from given force constants (8 atoms): 1 s on 4 vCPUs (AMD EPYC).", "phonopy, phonon dispersion from given force constants (8 atoms): 1 s on 4 vCPUs (AMD EPYC).", "Together these used 5.1 vCPU-hours."]}}